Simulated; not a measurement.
{"compound": "Ga2(OSiMe3)2H4", "formula": "C6H22Ga2O2Si2", "g_per_mol": 321.9, "ligands_with_charges_guessed_from_their_bond_lengths": {"OSiMe3": "C[Si](C)(C)[O-], bound by 1 O to 2 metal atoms in the start", "H": "[H-], bound by 1 H in the start"}, "crystal": "This packing is hypothetical. The start is the measured structure of Al2(OSiMe3)2H4 (Veith et al., 2002, Zeitschrift fuer Anorganische und Allgemeine Chemie 628 138; COD 1528949), with its Al replaced by Ga. A real crystal of the compound, if there is one, may pack or join in another way, which would probably make it less volatile. As it's used here, it's in C2/c and is made of molecules that are joined by long bonds, with 2 C6H22Ga2O2Si2 in a primitive cell.", "method": "Plane-wave PAW DFT in VASP 6.6.1, at 520 eV, without spin–orbit coupling. rev-vdW-DF2 relaxed the crystal, with its cell and in its starting symmetry unless a mode at Γ proved clearly unstable, and the free molecule. r²SCAN-D4, r²SCAN+rVV10 and, in all but the dearest crystals, PBE0-D4 are single points on those structures. The compound is taken to stay this crystal and to evaporate whole: melting, other crystal forms, the loss of a ligand and decomposition weren't calculated, so a value doesn't show that it can be sublimed. Each molecule is in a cube that keeps it over 9 Å from its images, with a dipole correction. The crystal's k-mesh is 3×2×2 for its energies, in a primitive cell of 6.6×11.2×10.2 Å. PBE0's exact exchange is cut off at 7 Å in both phases. No other size of molecule was tried in the vapour. Its vibrations weren't calculated, so it has no vapour pressure, and the crystal's stability is untested. The crystal was relaxed in 3 runs, each on fresh plane waves, and the last strained its cell by 0.7% at most.", "known_errors": ["In a check against measurements, rev-vdW-DF2 met our marks for enthalpies and temperatures, but missed our mark for changes between like compounds. They're mostly halides, carbonyls, cyclopentadienyls and β-diketonates, with no amide or alkoxide. Some vibrations, single points and gases' shapes were redone after its first scores.", "On 69 measured crystals the enthalpy's mean error was 13% in rev-vdW-DF2, 13% in r²SCAN-D4, 19% in r²SCAN+rVV10 and 11% in PBE0-D4, with biases of +8%, +3%, +17% and +3%. Part of that is the measurements', as two of one compound differ by 13% on average, in the 39 that have several. In rev-vdW-DF2 the change between 92 like pairs was off by 14 kJ/mol (81% of its mean size), with the right sign in 40 of the 53 changes of 10 kJ/mol or more.", "On 29, the kelvins at which a measured pressure is reached were off by 8%, 12%, 8% and 12%, in that order of methods, and the pressures by a mean 1.0, 1.6, 1.0 and 1.7 powers of ten. For the 16 metal-organics, hypothetical packings included, log10 of the calculated pressure over the measured one averaged +1.2, +1.9, +0.1 and +2.4, and 9 M(acac)3's entropies of sublimation were 12 to 20% too high, which r²SCAN+rVV10's high enthalpies offset.", "Hypothetical packings were off by 24% in 25 enthalpies and 15% in 6 temperatures, in rev-vdW-DF2. The worst temperature, ZrBr4's, was off by -44%.", "A second DFT program, our DFT code, repeated 44 early crystals' static energies on the same structures. It differed by a mean 1.5% in r²SCAN+rVV10, but was always lower in rev-vdW-DF2: by 4 to 7% for compounds with carbon, and by up to 18% for halides.", "In small crystals, 680 eV (six tested) or finer grids (five) moved the static energies by 0.6% at most. Another 3 Å on the least vacuum and the mesh's least repeat (eleven) moved them by up to 0.3%, or 2% in SbI3. A larger cell for the vibrations moved six crystals' entropies by up to 1.6%, and their lowest optical modes by up to 7%, but in 39 whose first cell had forces of over 0.04 eV/Å it moved the entropy by up to 6%, and in 17 of those a low mode by 10 to 58%. ", "For a random 30 early molecules of over 35 atoms, a longer search of the gas's shapes, from another seed, gained at most 0.6 kJ/mol (0.3% of the static energy). "], "spin": {"net_unpaired_electrons": "0", "about": "No other spin of the crystal's own molecule was calculated. The monomer's spin was chosen separately."}, "sublimation": [{"change": "Ga2(OSiMe3)2H4, crystal → Ga2(OSiMe3)2H4, gas", "static_energy_kJ_per_mol": {"rev-vdW-DF2": 85.0, "r²SCAN-D4": 82.8, "r²SCAN+rVV10": 87.3, "PBE0-D4": 95.3, "range": "12.5 kJ/mol, 14% of their mean size"}, "enthalpy_at_298_K_kJ_per_mol_guessed_as_2RT_less": {"rev-vdW-DF2": 80.0, "r²SCAN-D4": 77.9, "r²SCAN+rVV10": 82.3, "PBE0-D4": 90.3, "range": "12.4 kJ/mol, 15% of their mean size"}}, {"change": "1/2 Ga2(OSiMe3)2H4, crystal → GaC3H11OSi (the monomer), gas", "static_energy_kJ_per_mol": {"rev-vdW-DF2": 132.0, "r²SCAN-D4": 142.9, "r²SCAN+rVV10": 147.0, "PBE0-D4": 146.5, "range": "15.0 kJ/mol, 11% of their mean size"}, "enthalpy_at_298_K_kJ_per_mol_guessed_as_2RT_less": {"rev-vdW-DF2": 127.1, "r²SCAN-D4": 137.9, "r²SCAN+rVV10": 142.0, "PBE0-D4": 141.5, "range": "14.9 kJ/mol, 11% of their mean size"}}], "parts_of_the_first_static_energy_kJ_per_mol": {"parting_the_rigid_molecules_in_rev-vdW-DF2": 94.3, "their_relaxing_in_the_gas_in_rev-vdW-DF2": -9.3, "the_D4_term_of_r²SCAN-D4": 62.4, "the_D4_term_of_PBE0-D4": 109.7}, "in_rev-vdW-DF2": {"mean_bonds_Å": {"relaxed_crystal": {"Ga–O": 1.969}, "gas": {"Ga–O": 1.967}}, "crystal": {"joining": "The long bonds between its molecules parted as it relaxed.", "density_g_per_cm3": 1.499, "short_contacts_between_molecules_Å": {"H···H": 2.17, "Si···H": 3.26, "C···H": 2.99, "Ga···Ga": 3.68}, "space_group": "C2/c", "hall_symbol": "-C 2yc", "cell_Å_and_degrees": [19.348, 6.597, 11.227, 90.0, 95.691, 90.0], "fractional_sites": "Ga 0.5037 0.8292 0.4145; Si 0.8747 0.6623 0.3596; O 0.9513 0.5810 0.4285; C 0.8908 0.7993 0.2190; C 0.8357 0.8409 0.4643; C 0.8157 0.4385 0.3287; H 0.8413 0.8328 0.1652; H 0.9174 0.9446 0.2403; H 0.9232 0.7100 0.1632; H 0.7873 0.9065 0.4198; H 0.8710 0.9679 0.4899; H 0.8228 0.7648 0.5465; H 0.8367 0.3275 0.2683; H 0.7650 0.4913 0.2863; H 0.8067 0.3596 0.4124; H 0.9554 0.1452 0.4301; H 0.5595 0.8510 0.3242"}, "gas": {"Ga2(OSiMe3)2H4": {"search": "The learned potential OrbMol-v2 relaxed 16 shaken starts, with any groups turned, and no other isomer tried. DFT relaxed the shape that it has in the crystal's start, and the potential's lowest. The second ended lower, by 1.5 kJ/mol.", "ligand_atoms_at_bonding_distance": "Ga has 2 H and 2 O (×2)", "dipole_D": 0.08, "structure_Å": "Ga 1.140 -0.937 -0.147; Ga -1.118 0.970 0.105; Si 1.479 1.477 2.072; Si -1.497 -1.502 -2.038; O 0.564 0.532 1.026; O -0.555 -0.518 -1.053; C 2.642 0.325 2.982; C 0.285 2.316 3.245; C 2.438 2.743 1.080; C -2.692 -0.387 -2.952; C -0.334 -2.379 -3.216; C -2.421 -2.737 -0.976; H 3.261 0.881 3.703; H 2.086 -0.447 3.537; H 3.329 -0.186 2.287; H 0.825 2.939 3.976; H -0.310 1.577 3.805; H -0.414 2.975 2.705; H 3.051 3.382 1.736; H 1.758 3.397 0.511; H 3.112 2.253 0.360; H -2.157 0.367 -3.551; H -3.360 0.144 -2.255; H -3.330 -0.972 -3.635; H -0.894 -3.029 -3.907; H 0.241 -1.659 -3.819; H 0.382 -3.017 -2.674; H -3.077 -2.226 -0.254; H -3.050 -3.400 -1.592; H -1.723 -3.370 -0.406; H 2.332 -0.437 -1.016; H 0.981 -2.296 0.599; H -2.325 0.497 0.968; H -0.930 2.318 -0.651"}, "GaC3H11OSi (the monomer)": {"search": "The learned potential OrbMol-v2 relaxed 32 shaken starts, with its groups turned and its ligands swung about the metal. DFT relaxed the shape that it has in the crystal's start, and the potential's lowest. They ended within 0.3 kJ/mol.", "net_unpaired_electrons": 0, "ligand_atoms_at_bonding_distance": "Ga has 2 H and 1 O", "dipole_D": 0.85, "structure_Å": "Ga 0.956 -0.681 -1.332; Si -0.766 0.536 1.067; O -0.079 -0.650 0.128; C -1.720 -0.320 2.434; C -1.925 1.582 0.021; C 0.580 1.626 1.797; H 1.312 -2.114 -1.798; H 1.354 0.701 -1.926; H -2.206 0.411 3.100; H -2.504 -0.972 2.017; H -1.053 -0.946 3.046; H -1.381 2.093 -0.790; H -2.421 2.358 0.627; H -2.713 0.963 -0.438; H 1.287 1.033 2.398; H 0.153 2.403 2.452; H 1.153 2.137 1.007"}}}, "run_times": ["r²SCAN single point on a molecule, to choose its spin, in VASP, 2 runs (17 to 34 atoms): 45 to 60 s each on 16 vCPUs (AMD EPYC).", "rev-vdW-DF2 relaxation of a crystal and its cell in VASP, 3 runs (68 atoms): 343 to 1,023 s each on 16 vCPUs (AMD EPYC, Intel Xeon).", "single points on a crystal, up to r²SCAN+rVV10, in VASP (68 atoms): 310 s on 16 vCPUs (Intel Xeon).", "single points on a crystal, up to PBE0, in VASP (68 atoms): 4,995 s on 16 vCPUs (AMD EPYC).", "rev-vdW-DF2 single point on a molecule in its crystal's shape, in VASP (34 atoms): 99 s on 16 vCPUs (Intel Xeon).", "a search of a molecule's shapes, with the learned potential OrbMol-v2, 2 runs (17 to 34 atoms): 34 to 46 s each on 8 vCPUs (AMD EPYC).", "rev-vdW-DF2 relaxation of a molecule in VASP, 4 runs (17 to 34 atoms): 298 to 572 s each on 16 vCPUs (AMD EPYC).", "single points on a molecule, up to r²SCAN+rVV10, in VASP, 2 runs (17 to 34 atoms): 157 to 338 s each on 16 vCPUs (AMD EPYC, Intel Xeon).", "single points on a molecule, up to PBE0, in VASP, 2 runs (17 to 34 atoms): 95 to 345 s each on 16 vCPUs (AMD EPYC, Intel Xeon)."]}